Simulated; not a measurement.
{"formula": "Cs6Dy21S34Cl", "space_group": "C2/m", "property": "effective masses", "method": {"name": "r²SCAN+rVV10 without spin–orbit coupling or phonons, as the bare bands' conductivity masses, averaged over each edge's carriers at 300 K", "program": "Our DFT code and BoltzTraP2 26.3.1", "known_error": "We have no test with 4f electrons in the core, and in our tests against HSE06 with spin–orbit coupling, r²SCAN's mean masses were 8% off for the electrons of 12 semiconductors and 13% off for the holes of nine, which were mostly too light."}, "notes": ["A carrier's mass is the harmonic mean over directions.", "The distance to the next band is the least at one k-point, among the states within 0.1 eV of the edge.", "Real 4f levels, which are left out, can lie within the gap, and then take the place of a band edge.", "Coordinates of k are in the reciprocal axes of the conventional cell.", "The remaining notes are on the crystal's structure and ground state.", "Dy is calculated as trivalent, with its 4f electrons held in the core, so their moment and levels are left out. Its PAW file is pslibrary's, regenerated with an added f projector that was set by agreement with VASP.", "The gap in r²SCAN+rVV10 is usually too narrow, but the 4f levels that are left out, above all Pr's and Tb's, can really lie inside a wide gap, and make the real one narrower still."], "values": {"electron_mass_mₑ": 0.63, "electron_masses_by_direction_mₑ": {"at 17° from [101]": 0.57, "along b": 0.63, "at 2° from [10−1]": 0.7}, "electron_density_of_states_mass_mₑ": 1.5, "effective_density_of_conduction_states_at_300_K_per_cm3": 4.7e+19, "conduction_bottom_at": "zone-boundary point k = (0.5, 0.5, −0.5)", "distance_to_the_next_conduction_band_eV": 0.04, "hole_mass_mₑ": 2.8, "hole_masses_by_direction_mₑ": {"along b": 1.5, "normal to the ab plane": 2.6, "along a": 32}, "hole_density_of_states_mass_mₑ": 3.8, "effective_density_of_valence_states_at_300_K_per_cm3": 1.8e+20, "valence_top_at": "zone-boundary point k = (0, 0, 0.5)", "distance_to_the_next_valence_band_eV": 0.01}, "structure": {"cell": {"a": 17.134, "b": 19.498, "c": 12.983, "beta": 128.68}, "sites": [["Cs", "4i", 0.2686, 0, 0.4154], ["Cs", "8j", 0.0716, 0.3773, 0.7294], ["Dy", "2a", 0, 0, 0], ["Dy", "4g", 0, 0.1986, 0], ["Dy", "4g", 0, 0.4003, 0], ["Dy", "4h", 0, 0.1002, 0.5], ["Dy", "4i", 0.2571, 0, 0.7427], ["Dy", "8j", 0.1278, 0.2005, 0.3766], ["Dy", "8j", 0.1371, 0.1018, 0.8934], ["Dy", "8j", 0.2454, 0.2089, 0.751], ["S", "4i", 0.0739, 0, 0.6924], ["S", "4i", 0.1843, 0, 0.0612], ["S", "4i", 0.442, 0, 0.8197], ["S", "8j", 0.051, 0.1003, 0.1816], ["S", "8j", 0.0607, 0.1938, 0.6889], ["S", "8j", 0.07, 0.2971, 0.1862], ["S", "8j", 0.183, 0.1041, 0.5632], ["S", "8j", 0.1843, 0.1982, 0.0635], ["S", "8j", 0.1886, 0.2987, 0.5578], ["S", "8j", 0.1894, 0.3999, 0.0764], ["Cl", "2d", 0, 0.5, 0.5]], "relaxed_in": "r²SCAN+rVV10", "starting_structure": "a measured one from the Crystallography Open Database"}, "ground_state": {"method": "r²SCAN+rVV10", "program": "our DFT code", "energy_above_hull_meV_per_atom": 0, "magnetic_order_without_4f_moments": "none"}, "notes_on_the_results": {"notes": ["The conduction band comes within 0.02 eV of its bottom at the zone-boundary point k = (0, 1, 0) too.", "The valence band comes within 0.02 eV of its top at the zone-boundary point k = (0, 1, 0) too."]}, "run_times": {"this_property": ["Our DFT code, r²SCAN+rVV10 single point with band energies, 6 runs (62 atoms, 8 k-points): from 33 s (bands at 14 k-points) to 7.7 min (bands at 273 k-points) on 16 vCPUs (AMD EPYC), summing to 28 min.", "BoltzTraP2, band interpolation and Boltzmann transport (62 atoms, 11 bands, 619 irreducible k-points): 10 s on 4 vCPUs (Intel Xeon).", "Together these used 7.4 vCPU-hours."]}}